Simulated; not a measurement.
{"formula": "Ca3Sb2F", "space_group": "Pnma", "property": "band gap", "method": {"name": "HSE06, without phonons or spin–orbit coupling, but for the values that name the coupling", "program": "dft", "known_error": "In our tests HSE06 closed several narrow gaps, of up to 0.3 eV, and an optical one of 0.75 eV. A zero can also be false where the real crystal has a lower symmetry."}, "notes": ["The calculation keeps the crystal's symmetry, so it could miss a gap that needs orbitals or charges to order, or atoms to pair."], "values": {"band_gap_eV": 0.0, "band_gap_with_spin_orbit_eV": 0.0}, "structure": {"cell": {"a": 9.167, "b": 3.945, "c": 17.605}, "sites": [["Ca", "4c", 0.0215, 0.25, 0.1039], ["Ca", "4c", 0.1217, 0.25, 0.5805], ["Ca", "4c", 0.3101, 0.25, 0.7721], ["Sb", "4c", 0.2481, 0.25, 0.9549], ["Sb", "4c", 0.4298, 0.25, 0.2194], ["F", "4c", 0.3591, 0.25, 0.6348]], "relaxed_in": "r²SCAN+rVV10", "starting_structure": "a calculated one from the Alexandria database"}, "ground_state": {"method": "r²SCAN+rVV10", "program": "dft", "energy_above_hull_meV_per_atom": 41, "band_gap_eV": 0.0, "band_gap_with_spin_orbit_eV": 0.0, "magnetic_order": "none"}, "notes_on_the_results": {"notes": ["When HSE06 is made self-consistent with spin–orbit coupling, there is still no gap."]}, "run_times": {"this_property": ["HSE06 single point with band energies (24 atoms, 30 k-points, bands at 7 k-points): 48 s on 32 vCPUs (AMD EPYC).", "r²SCAN+SOC single point with band energies (24 atoms, 42 k-points, with a search for the band edges over many further k-points): 63 s on 16 vCPUs (AMD EPYC).", "HSE06+SOC single point with band energies (24 atoms, 30 k-points, bands at 3 k-points): 14 min on 8 vCPUs (AMD EPYC).", "r²SCAN single point (24 atoms, 16 k-points): 20 s on 4 vCPUs (AMD EPYC).", "r²SCAN single point (24 atoms, 144 k-points): 28 s on 16 vCPUs (AMD EPYC).", "r²SCAN single point with band energies (24 atoms, 80 k-points, bands at 96 k-points): 40 s on 16 vCPUs (AMD EPYC).", "Together these used 2.9 vCPU-hours."]}}